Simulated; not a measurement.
{"material": "amorphous Sn₅₁Zn₂₉Zr₁₁In₉ oxide", "nominal_atomic_percent": {"In": 3.38, "O": 62.48, "Sn": 19.14, "Zn": 10.88, "Zr": 4.13}, "how_its_cells_were_made": "The learned potential PET-MAD-S 1.6 cooled 6 melts of about 100 atoms (starting temperature 3300 to 3700 K) at 73 to 700 K/ps, with its pressure corrected to DFT's, to 45% of their starting temperature, and then to 300 K in a few ps. VASP, in r²SCAN+rVV10 without spin, then relaxed each glass's atoms and volume at 0 K. Springs kept the hot anions from pairing. So fast a quench leaves more disorder than a real glass has, and the composition may really crystallise or unmix.", "cells": 6, "density": {"method": "The volume that VASP's r²SCAN+rVV10 gave after the learned potential's quench.", "known_error": "It was 4% from the measured density (root mean square) in 45 oxide glasses and dense films.", "g_per_cm3": 6.24}, "thermal_conductivity": {"method": "Calculated by the harmonic theory of Allen and Feldman, in r²SCAN+rVV10 without spin, by our plane-wave PAW DFT code. That relaxed each cell's atoms again at its volume, to 0.003 eV/Å, and found its force constants by perturbation theory, at 500 eV and Γ. They were interpolated to 4×4×4 wavevectors, with the long-ranged forces of the Born charges. A mode's diffusivity sums its couplings to the others by the heat flux, and we gave that sum's delta function a Gaussian's standard deviation of 1 to 1.1 meV, which is four spacings of the lower half of the modes. The modes have Bose–Einstein statistics, and the structure is frozen at every temperature. Anharmonicity, the long free paths of sound waves, any electrons' heat and a film's interfaces are left out.", "known_error": "It usually reads low, and it failed its check on films. For about 55 bulk oxide glasses at room temperature, it gave a median 0.8 of the measured value, and 0.65 to 1.1 for eight in ten. About a quarter of those were measured as diffusivities, which we multiplied by our own heat capacities. For 19 oxide and nitride films the median was 0.8 too, but that range was 0.5 to 1.6, and it predicted the changes between one laboratory's films no better than assuming none. In–Zn and In–Ga–Zn oxides read 0.45 to 0.75, and no oxide of Hf or Zr could be checked. Other temperatures are nearly unchecked, and the cold values can be much lower still, as Si₃N₄'s was at 100 K.", "numerical_tests": "In tests on three to fourteen oxide cells each, other k-points, a higher cutoff or HSE06 moved the value at 300 K by under 2%. Twice the atoms moved Al₂O₃'s by 2%, and SiO₂'s by −1 ± 8%. VASP's force constants, with our own sum, agreed within 3% in two cells.", "cautions": ["Some of these results are doubtful; see the notes after them."], "at_300_k_w_per_m_k": 0.844, "its_standard_error_over_the_cells": 0.02, "by_cell_at_300_k_w_per_m_k": {"1": 0.846, "2": 0.869, "3": 0.753, "4": 0.816, "5": 0.871, "6": 0.912}, "thermal_diffusivity_at_300_k_mm2_per_s": 0.334, "by_temperature_w_per_m_k": {"100 K": 0.455, "150 K": 0.61, "200 K": 0.717, "250 K": 0.792, "300 K": 0.844, "400 K": 0.908, "500 K": 0.943, "600 K": 0.964}, "notes_on_the_results": {"cautions": ["In cell 4, the Bragg reflections are near or over our limit for a glass, so there may be some crystalline order."]}}, "minimum_thermal_conductivity": {"method": "Cahill and Pohl's formula, for comparison, with the speeds of sound from Voigt's averages of VASP's r²SCAN+rVV10 elastic constants. For those a learned potential proposed how the ions follow a strain.", "known_error": "For about 75 oxides and nitrides, the value at 300 K was a median 1.0 times the measured one, and 0.7 to 1.6 for eight in ten. Such cells' Young's moduli average about a fifth under the measured ones, so the speeds are probably a tenth low.", "longitudinal_and_transverse_speeds_km_per_s": [5.24, 2.65], "at_300_k_w_per_m_k": 0.96, "at_high_temperature_w_per_m_k": 1.1}, "thermodynamics": {"method": "Our harmonic sums over the same r²SCAN+rVV10 modes of our DFT code, at constant volume.", "known_error": "They weren't checked against measurements. They leave out anharmonicity, expansion, the glass transition and the configurational entropy.", "heat_capacity_j_per_g_k": {"100 K": 0.176, "150 K": 0.259, "200 K": 0.323, "250 K": 0.371, "300 K": 0.405, "400 K": 0.449, "500 K": 0.473, "600 K": 0.488}, "vibrational_entropy_at_300_k_j_per_k_and_mole_of_atoms": 20.9, "zero_point_energy_mev_per_atom": 65.1}, "vibrations": {"method": "Our sums over the same harmonic r²SCAN+rVV10 modes and Allen–Feldman diffusivities of our DFT code, with the cells pooled. A participation ratio is 1 where all atoms share a mode's energy equally.", "known_error": "They weren't checked against measurements. In four cells of various glasses, VASP's wavenumbers agreed within about 5 cm⁻¹ (root mean square). So small a cell describes the lowest band poorly, and overstates a localised mode's participation ratio.", "columns": ["per cent of the modes", "their mean diffusivity in mm²/s", "per cent of the conductivity at 300 K", "their mean participation ratio at Γ", "per cent of the infrared intensity at Γ, by the Born charges of every cell"], "by_wavenumber_per_cm": {"0 to 50": [1.7, 0.873, 5.7, 0.14, 0.2], "50 to 100": [8.2, 0.486, 15.4, 0.28, 1.5], "100 to 150": [11.0, 0.415, 17.2, 0.32, 2.1], "150 to 200": [9.8, 0.4, 14.4, 0.38, 4.9], "200 to 250": [9.2, 0.341, 11.1, 0.4, 6.1], "250 to 300": [8.2, 0.28, 7.7, 0.4, 7.8], "300 to 350": [6.4, 0.227, 4.7, 0.34, 10.2], "350 to 400": [5.8, 0.223, 3.8, 0.27, 10.9], "400 to 450": [6.0, 0.237, 4.0, 0.26, 11.8], "450 to 500": [6.5, 0.269, 4.5, 0.27, 12.8], "500 to 550": [6.2, 0.273, 4.0, 0.27, 10.9], "550 to 600": [5.5, 0.255, 3.0, 0.24, 7.1], "600 to 650": [4.9, 0.223, 2.1, 0.21, 5.9], "650 to 700": [4.7, 0.185, 1.5, 0.18, 3.4], "700 to 750": [3.8, 0.122, 0.7, 0.11, 2.9], "750 to 800": [1.9, 0.074, 0.2, 0.06, 1.4], "800 to 850": [0.2, 0.019, 0.0, 0.02, 0.3]}}, "dielectric_response": {"method": "Perturbation theory in r²SCAN+rVV10 by our DFT code, on a shifted 2×2×2 mesh, with the ions' part from the harmonic modes at Γ. One soft mode can dominate that part in a cell, so these are medians over every cell.", "known_error": "These weren't themselves checked against measurements. In 356 oxide cells both constants were a median 2% above those of a method in VASP, whose static constant erred by about 25% against measured oxides. That one was 1.6 to 1.8 times too high for five of nine films with much La or Zr, and only 0.4 to 0.6 of the four highest measured constants, those of Nb₂O₅, SrTa₂O₆, LaLuO₃ and a bismuth borate.", "electronic_dielectric_constant": 4.31, "static_dielectric_constant": 17.2, "mean_born_charges_e": {"In": 3.33, "O": -2.15, "Sn": 4.07, "Zn": 2.23, "Zr": 5.13}}, "notes_on_the_results": {"remarks": ["2 of the 6 melts showed Bragg peaks at first, and ended amorphous only when cooled again, faster."]}, "run_times": ["r²SCAN+rVV10 relaxation, perturbation theory with a field and Allen–Feldman sums in our DFT code, 6 runs (99 to 101 atoms): 594 to 723 s each on 16 vCPUs (AMD EPYC)."]}